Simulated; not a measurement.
{"material": "AlN with Zn on 8.33% of the cation sites and Sn on 8.33% of the cation sites, stress-free", "series": ["AlN with 4 Zn on cation sites and 4 X on cation sites, in a cell of 48 formula units, stress-free: the element X changes", "AlN with 4 X on cation sites and 4 Sn on cation sites, in a cell of 48 formula units, stress-free: the element X changes", "AlN with n Zn on cation sites and n Sn on cation sites, in a cell of 48 formula units, stress-free: the number n changes"], "method": "Plane-wave PAW DFT in our DFT code, with static nuclei, in a neutral periodic cell of 48 formula units, Al40Zn4Sn4N48. Structures were searched with the learned potential PET-MAD, which also proposed the steps, and relaxed on r²SCAN+rVV10's forces at the k-point (¼, ¼, ¼). Values in r²SCAN, PBEsol and LDA are each relaxed again in that functional, on its own lattice, and HSE06's are single points on the r²SCAN+rVV10 structures. Energies, gaps and charges are taken on four k-points that include Γ, after a search for lower electronic states, which also tries spin in the main method, and in the others if the gap is narrow. A gap is between the last filled and the first empty level there, a defect's included. The smooth cutoff is centred at 570 eV, or 510 eV in HSE06. The cell's size and c/a are free, and it keeps its hexagonal or cubic shape. The cations are in one fixed quasi-random arrangement. Coordinations are Hoppe's effective ones, with their weighted bond lengths. The layered structure is the wurtzite's own cell, relaxed with each column's mean buckling held at zero, so it needn't be a minimum. Rock salt and zinc blende have a quasi-random arrangement of their own. Two cells' levels are lined up by the mean electrostatic potential at their N atoms. There is no vibrational, surface or interface energy.", "known_errors": ["The checks against measurements give mean differences, for r²SCAN+rVV10 unless another method is named. Our marks were set beforehand. A value's is in brackets, and changes between compositions or stresses have to be within 50% of their size, with 80% going the right way.", "The lattice constant a, against AlScN and GaScN films: 0.8% off on 13 values (mark 1%); the changes are 31% off; 9 of 9 go the right way. This met our marks.", "The ratio c/a, against AlScN, AlBN, GaScN and ZnMgO films: 0.9% off on 20 values (mark 1.5%); the changes are 33% off; 12 of 12 go the right way. This met our marks.", "The HSE06 gap, against AlScN, AlBN, AlYN and ZnMgO films: 12% off on 13 values (mark 10%); the changes are 39% off; 7 of 8 go the right way. This missed our marks.", "The dopant's share past which rock salt is lower than wurtzite, against where it first appears in films: 33% off on 4 values (mark 25%). This missed our marks. It's 49% against 35 to 40% in AlScN, 37% against 58% in ZnMgO, and 19% against 30% in AlCrN.", "Other dopants weren't checked, nor the effects of vacancies or strain.", "VASP's r²SCAN+rVV10 differs by 1% on 7 energies (of 339 meV per formula unit on average).", "In undoped crystals, on 33 energies (of 350 meV per formula unit on average), the differences from the RPA are 3% for r²SCAN+rVV10, 5% for r²SCAN, 9% for PBEsol, 6% for LDA and 4% for HSE06.", "A doped cell's stress-free phases are searched twice, the second time harder. So a lower form may remain.", "Another quasi-random arrangement of the dopants changed 36 energies between phases by 5% on average, and 27 meV per formula unit at most."], "energy_over_the_wurtzite_phase_meV_per_formula_unit": {"layered hexagonal (held flat)": {"r²SCAN+rVV10": 259.8, "r²SCAN": 269.1, "PBEsol": 230.2, "LDA": 231.8, "HSE06": 258.2, "methods_agree_on_the_sign": "yes"}, "rock salt": {"r²SCAN+rVV10": 381.9, "r²SCAN": 425.5, "PBEsol": 304.2, "LDA": 296.7, "HSE06": 383.9, "methods_agree_on_the_sign": "yes"}, "zinc blende": {"r²SCAN+rVV10": 19.7, "r²SCAN": 20.1, "PBEsol": 17.5, "LDA": 17.0, "HSE06": 24.8, "methods_agree_on_the_sign": "yes"}}, "lowest_of_these": {"r²SCAN+rVV10": "wurtzite", "r²SCAN": "wurtzite", "PBEsol": "wurtzite", "LDA": "wurtzite", "HSE06": "wurtzite"}, "changes": {"from": "AlN, stress-free", "the layered hexagonal (held flat) phase's energy over the wurtzite phase's, in meV per formula unit": {"r²SCAN+rVV10": 42.4, "r²SCAN": 41.7, "PBEsol": 45.5, "LDA": 50.6, "HSE06": 42.3, "methods_agree_on_the_sign": "yes"}, "the rock salt phase's energy over the wurtzite phase's, in meV per formula unit": {"r²SCAN+rVV10": 81.0, "r²SCAN": 83.3, "PBEsol": 95.5, "LDA": 102.7, "HSE06": 93.5, "methods_agree_on_the_sign": "yes"}, "the zinc blende phase's energy over the wurtzite phase's, in meV per formula unit": {"r²SCAN+rVV10": -28.2, "r²SCAN": -28.2, "PBEsol": -27.0, "LDA": -28.1, "HSE06": -27.5, "methods_agree_on_the_sign": "yes"}, "the wurtzite phase's gap, in eV": {"r²SCAN+rVV10": -2.27, "r²SCAN": -2.27, "PBEsol": -1.99, "LDA": -2.16, "HSE06": -2.12, "methods_agree_on_the_sign": "yes"}, "the wurtzite phase's last filled and first empty levels, in eV": {"HSE06": [0.79, -1.32]}}, "phases": {"wurtzite": {"search": "PET-MAD relaxed 51 starts, of which 51 kept this phase, and r²SCAN+rVV10 refined 2.", "r²SCAN+rVV10": {"a_A": 3.148, "c_A": 5.05, "c_over_a": 1.604, "mean_u": 0.3816, "least_and_most_buckling_of_a_column_A": [0.43, 0.66], "volume_per_cation_site_A3": 21.67, "by_element": {"Al": {"coordination": 4.0, "bond_A": 1.893, "bader_charge_e": 2.5}, "Zn": {"coordination": 4.0, "bond_A": 2.03, "bader_charge_e": 1.09}, "Sn": {"coordination": 4.0, "bond_A": 2.042, "bader_charge_e": 2.04}, "N": {"coordination": 3.9, "bond_A": 1.911, "bader_charge_e": -2.34}}}, "r²SCAN": {"a_A": 3.153, "c_A": 5.058}, "PBEsol": {"a_A": 3.156, "c_A": 5.06}, "LDA": {"a_A": 3.13, "c_A": 5.019}, "gap_eV": {"r²SCAN+rVV10": 2.62, "r²SCAN": 2.63, "PBEsol": 2.12, "LDA": 2.26, "HSE06": 3.51}}, "layered hexagonal (held flat)": {"r²SCAN+rVV10": {"a_A": 3.325, "c_A": 4.286, "c_over_a": 1.289, "mean_u": 0.5, "least_and_most_buckling_of_a_column_A": [0.0, 0.0], "volume_per_cation_site_A3": 20.52, "by_element": {"Al": {"coordination": 4.4, "bond_A": 1.944, "bader_charge_e": 2.52}, "Zn": {"coordination": 4.6, "bond_A": 2.07, "bader_charge_e": 1.15}, "Sn": {"coordination": 4.7, "bond_A": 2.067, "bader_charge_e": 2.19}, "N": {"coordination": 4.4, "bond_A": 1.961, "bader_charge_e": -2.38}}}, "r²SCAN": {"a_A": 3.328, "c_A": 4.296}, "PBEsol": {"a_A": 3.335, "c_A": 4.295}, "LDA": {"a_A": 3.309, "c_A": 4.254}, "gap_eV": {"r²SCAN+rVV10": 2.53, "r²SCAN": 2.54, "PBEsol": 2.0, "LDA": 2.17, "HSE06": 3.33}, "last_filled_and_first_empty_levels'_shifts_from_the_wurtzite_phase_eV": {"HSE06": [0.7, 0.52]}}, "rock salt": {"search": "PET-MAD relaxed 51 starts, of which 51 kept this phase, and r²SCAN+rVV10 refined 2.", "r²SCAN+rVV10": {"a_A": 4.116, "volume_per_cation_site_A3": 17.44, "by_element": {"Al": {"coordination": 5.9, "bond_A": 2.037, "bader_charge_e": 2.54}, "Sn": {"coordination": 6.0, "bond_A": 2.12, "bader_charge_e": 2.29}, "Zn": {"coordination": 5.8, "bond_A": 2.137, "bader_charge_e": 1.21}, "N": {"coordination": 5.9, "bond_A": 2.05, "bader_charge_e": -2.41}}}, "r²SCAN": {"a_A": 4.122}, "PBEsol": {"a_A": 4.126}, "LDA": {"a_A": 4.092}, "gap_eV": {"r²SCAN+rVV10": 3.69, "r²SCAN": 3.68, "PBEsol": 2.89, "LDA": 2.98, "HSE06": 4.44}, "last_filled_and_first_empty_levels'_shifts_from_the_wurtzite_phase_eV": {"HSE06": [0.3, 1.24]}}, "zinc blende": {"search": "PET-MAD relaxed 51 starts, of which 51 kept this phase, and r²SCAN+rVV10 refined 2.", "r²SCAN+rVV10": {"a_A": 4.428, "volume_per_cation_site_A3": 21.7, "by_element": {"Al": {"coordination": 4.0, "bond_A": 1.894, "bader_charge_e": 2.49}, "Sn": {"coordination": 4.0, "bond_A": 2.044, "bader_charge_e": 2.0}, "Zn": {"coordination": 4.0, "bond_A": 2.027, "bader_charge_e": 1.07}, "N": {"coordination": 3.9, "bond_A": 1.911, "bader_charge_e": -2.33}}}, "r²SCAN": {"a_A": 4.434}, "PBEsol": {"a_A": 4.437}, "LDA": {"a_A": 4.402}, "gap_eV": {"r²SCAN+rVV10": 2.3, "r²SCAN": 2.31, "PBEsol": 1.82, "LDA": 1.97, "HSE06": 3.17}, "last_filled_and_first_empty_levels'_shifts_from_the_wurtzite_phase_eV": {"HSE06": [0.34, 0.0]}}}, "r²SCAN+rVV10_structure_of_the_wurtzite_phase": {"cell_A": [[9.445, 0.0, 0.0], [0.0, 10.906, 0.0], [0.0, 0.0, 10.099]], "fractional_positions": {"Al": "0.9992 0.9998 0.9968; 0.1662 0.2471 0.9977; 0.0024 0.1617 0.2494; 0.1653 0.4093 0.2475; 0.0001 0.9990 0.5003; 0.1648 0.2445 0.5009; 0.0003 0.1653 0.7490; 0.1633 0.4120 0.7547; 0.0028 0.5019 0.9932; 0.1627 0.7541 0.9929; 0.0013 0.6718 0.2530; 0.1642 0.9243 0.2500; 0.9984 0.5016 0.5082; 0.1606 0.7582 0.5055; 0.0007 0.6681 0.7498; 0.1658 0.9196 0.7502; 0.3333 0.0003 0.9955; 0.5012 0.2476 0.9983; 0.3323 0.1662 0.2490; 0.4992 0.4055 0.2451; 0.5015 0.2427 0.5005; 0.3343 0.1649 0.7494; 0.3328 0.4957 0.9950; 0.4993 0.7544 0.9877; 0.4999 0.9281 0.2527; 0.5018 0.7594 0.5114; 0.4995 0.9204 0.7508; 0.8323 0.2461 0.9912; 0.6653 0.1601 0.2506; 0.6678 0.9986 0.4997; 0.8334 0.2442 0.5062; 0.6649 0.1650 0.7493; 0.8342 0.4158 0.7525; 0.6642 0.4991 0.9885; 0.8368 0.7530 0.9912; 0.8360 0.9229 0.2514; 0.6692 0.4981 0.5132; 0.8372 0.7532 0.5079; 0.6683 0.6688 0.7509; 0.8344 0.9185 0.7497", "Zn": "0.3320 0.0019 0.5027; 0.5035 0.4088 0.7569; 0.3314 0.6723 0.7579; 0.6673 0.9999 0.9989", "Sn": "0.3279 0.6695 0.2375; 0.3340 0.4958 0.5077; 0.8376 0.4115 0.2491; 0.6695 0.6737 0.2525", "N": "0.9994 0.0017 0.1871; 0.1633 0.2480 0.1877; 0.9978 0.1659 0.4384; 0.1523 0.4121 0.4354; 0.9993 0.0024 0.6881; 0.1651 0.2489 0.6896; 0.0005 0.1662 0.9379; 0.1649 0.4140 0.9428; 0.0114 0.5077 0.1856; 0.1519 0.7603 0.1844; 0.9986 0.6644 0.4407; 0.1554 0.9139 0.4336; 0.0007 0.4994 0.6942; 0.1553 0.7570 0.6890; 0.0007 0.6656 0.9381; 0.1651 0.9185 0.9404; 0.3316 0.0015 0.1886; 0.5022 0.2438 0.1897; 0.3320 0.1802 0.4332; 0.5147 0.4127 0.4349; 0.3312 0.0000 0.7014; 0.4998 0.2379 0.6841; 0.3327 0.1683 0.9410; 0.4988 0.4151 0.9564; 0.3324 0.4865 0.1923; 0.5014 0.7655 0.1800; 0.3334 0.6778 0.4450; 0.5095 0.9129 0.4365; 0.3241 0.4953 0.7043; 0.5096 0.7553 0.6933; 0.3305 0.6650 0.9657; 0.4907 0.9145 0.9360; 0.6692 0.9984 0.2012; 0.8340 0.2370 0.1837; 0.6701 0.1663 0.4393; 0.8339 0.4151 0.4524; 0.6693 0.9999 0.6885; 0.8343 0.2503 0.6923; 0.6661 0.1763 0.9343; 0.8358 0.4171 0.9444; 0.6578 0.4969 0.1823; 0.8455 0.7569 0.1844; 0.6674 0.6652 0.4546; 0.8350 0.9145 0.4408; 0.6772 0.5047 0.6949; 0.8349 0.7506 0.6928; 0.6680 0.6674 0.9427; 0.8442 0.9129 0.9347"}}, "run_times": ["one phase's search with PET-MAD, and its r²SCAN+rVV10 relaxations in our DFT code, 6 runs (96 atoms): 104 to 215 s each on 8 vCPUs (AMD EPYC 9755, Intel Xeon).", "one route's r²SCAN+rVV10 relaxations and elastic bands in our DFT code, with starts and steps from PET-MAD (96 atoms): 427 s on 8 vCPUs (AMD EPYC 9755).", "r²SCAN+rVV10 single points in our DFT code, with a search for lower electronic states and Bader charges (96 atoms): 395 s on 8 vCPUs (AMD EPYC 9755).", "the phases, bands and saddle relaxed again in r²SCAN, in our DFT code, with steps from PET-MAD (96 atoms): 396 s on 8 vCPUs (AMD EPYC 9755).", "r²SCAN single points in our DFT code, with a search for lower electronic states (96 atoms): 110 s on 8 vCPUs (AMD EPYC 9755).", "the phases, bands and saddle relaxed again in PBEsol, in our DFT code, with steps from PET-MAD (96 atoms): 415 s on 8 vCPUs (AMD EPYC 9755).", "PBEsol single points in our DFT code, with a search for lower electronic states (96 atoms): 99 s on 8 vCPUs (AMD EPYC 9755).", "the phases, bands and saddle relaxed again in LDA, in our DFT code, with steps from PET-MAD (96 atoms): 359 s on 8 vCPUs (AMD EPYC 9755).", "LDA single points in our DFT code, with a search for lower electronic states (96 atoms): 78 s on 8 vCPUs (AMD EPYC 9755).", "HSE06 single points in our DFT code, with a search for lower electronic states (96 atoms): 34 s on one H100."]}